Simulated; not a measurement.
{"formula": "Fe4Ga", "space_group": "I4/m", "property": "relaxed structure and formation energy", "method": {"name": "r²SCAN", "program": "dft", "known_error": "On magnetic metals in our tests, it missed measured formation enthalpies by 0.08 eV per atom and volumes by 2% on average. Its competing phases and elements may have used one too. Put on one zero, their energies agreed within 0.13 meV per atom in nine of ten, but about one magnetic run in fifty ended in another state."}, "notes": ["A learned potential took the relaxation's first steps, and DFT finished it. No distortion of lower symmetry was looked for, except any that an order of spins or orbitals brings, so the crystal may be unstable against one.", "The hull is built from a list of measured and predicted phases of these elements, in the same method. Most of those were relaxed by a learned potential and then loosely by DFT, which in a few left the potential's cell as it was.", "In our tests the cohesive energies of 22 transition metals missed by 0.4 eV per atom on average, and a compound carries its elements' errors in proportion.", "The states at the Fermi level are averaged over about 0.1 eV.", "The formation energy is relative to ferromagnetic bcc Fe and α-Ga.", "r²SCAN puts the magnetic metals Cr, Fe and Co too low in energy beside many of their compounds, so one that has been made can seem unstable, most of all where that element is among its competing phases. In our tests, the formation energies of CoSb, Co₂P, Zr₂Co, HfCo₂, FeGe, FeSi and Cr₃Si lay about 0.1 to 0.2 eV per atom above measured ones, but those of Pt's alloys with Cr or Fe (CrPt₃, FePt, FePt₃ and Fe₃Pt) lay about as far below.", "r²SCAN can give a metal moments that are too large, or that the real one lacks, and can choose the wrong order."], "caution": "Some of these results are doubtful; see the notes after them.", "values": {"formation_energy_eV_per_atom": -0.036, "energy_above_hull_meV_per_atom": 69, "cohesive_energy_eV_per_atom": 4.34, "band_gap_eV": 0.0, "states_at_fermi_level_per_eV_per_atom": 0.62, "unenhanced_sommerfeld_coefficient_mJ_per_K2_per_mol_of_atoms": 1.46, "density_g_per_cm3": 7.98, "volume_Å3_per_atom": 12.19, "magnetic_order": "ferromagnetic", "kind_of_order_is_decided_in_this_method": true, "net_moment_μB_per_formula_unit": 10.4, "dimensions_of_bonding": 3, "is_polar": false, "nearest_neighbours_Å": {"Fe–Fe": 2.48, "Fe–Ga": 2.5}, "neighbours": {"Fe": "9 Fe (2 at 2.48, 1 at 2.51 and 6 at 2.64 Å) and 3 Ga (1 at 2.50 and 2 at 2.63 Å) [cuboctahedron]", "Ga": "12 Fe (4 at 2.50 and 8 at 2.63 Å) [cuboctahedron]"}, "shortest_distances_of_other_pairs_Å": {"Ga–Ga": 3.92}, "lowest_mixture_of_other_formulas": [{"formula": "Fe5Ga", "space_group": "C2/m", "share_of_atoms": 0.6, "formation_energy_eV_per_atom": -0.09, "structure_is_by_analogy": true}, {"formula": "Fe3Ga", "space_group": "Pm-3m", "share_of_atoms": 0.4, "formation_energy_eV_per_atom": -0.126, "structure_is_from": "the Materials Project"}], "energy_above_that_mixture_meV_per_atom": 69}, "structure": {"cell": {"a": 5.58, "c": 3.917}, "sites": [["Fe", "8h", 0.2018, 0.4008, 0], ["Ga", "2a", 0, 0, 0]], "relaxed_in": "r²SCAN", "before_relaxation": {"source": "a calculated one from the Alexandria database", "space_group": "I4/m", "cell": {"a": 5.599, "c": 3.846}, "sites": [["Fe", "8h", 0.2008, 0.4063, 0], ["Ga", "2a", 0, 0, 0]]}}, "notes_on_the_results": {"notes": ["In a separate calculation of its elastic constants at 0 K, a strain lowered the structure's energy, so it came out mechanically unstable. These values are for it undistorted.", "Learned potentials relaxed some other structures of this formula and put them higher, and DFT didn't calculate them, so one may still be lower. The nearest is in space group Fmmm, and is estimated to lie about 50 meV per atom higher.", "The relaxed crystal is itself among the listed phases, one from Alexandria."]}, "run_times": {"relaxation_and_ground_state": ["The learned potential PET-OMat, first guess at the structure, which DFT may not use (5 atoms): 8 s on 4 vCPUs (AMD EPYC).", "r²SCAN single point, 10 runs: from 4 s (5 atoms, 160 k-points, spin-polarised) to 49 s (20 atoms, 192 k-points, spin-polarised, light settings) on 4 vCPUs, summing to 3.0 min.", "r²SCAN single point, 6 runs (10 atoms, spin-polarised): from 7 s (360 k-points, light settings) to 13 s (720 k-points) on 16 vCPUs (AMD EPYC), summing to 53 s.", "r²SCAN relaxation (5 atoms, 640 k-points, spin-polarised, 7 steps): 16 s on 4 vCPUs (AMD EPYC 9R45).", "r²SCAN relaxation, 7 runs (10 atoms, spin-polarised): from 7 s (300 k-points, 2 steps) to 22 s (300 k-points, 12 steps) on 16 vCPUs (AMD EPYC), summing to 1.9 min.", "r²SCAN single point with band energies (5 atoms, 2,048 k-points, bands at 537 k-points, spin-polarised): 69 s on 4 vCPUs (Intel Xeon Platinum 8175M).", "Together these used 62 vCPU-minutes."]}}